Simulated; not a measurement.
{"formula": "CuScSnSeS2", "space_group": "Cmcm", "property": "elastic stiffness", "method": {"name": "r²SCAN, from the stresses under small strains with the atoms relaxed, at 0 K", "program": "dft", "known_error": "In our tests of r²SCAN on semiconductors and insulators without moments, the bulk modulus was typically 6% from the measured one (167 crystals), and the shear modulus 4%, mostly too high (57)."}, "notes": ["The values leave out spin–orbit coupling.", "The remaining notes are on the crystal's structure and ground state.", "r²SCAN puts Cu's and Ag's filled d levels too high, so such a compound's gap is typically 0.6 to 1.1 eV too narrow, and can close."], "caution": "Some of these results are doubtful; see the notes after them.", "values": {"bulk_modulus_GPa": null, "shear_modulus_GPa": null, "young_modulus_GPa": null, "poisson_ratio": null, "elastically_stable": null, "elastic_constants_GPa": null, "density_g_per_cm3": 4.97}, "structure": {"cell": {"a": 3.803, "b": 12.922, "c": 10.065}, "sites": [["Cu", "4c", 0, 0.4658, 0.25], ["Sc", "4a", 0, 0, 0], ["Sn", "4c", 0, 0.7689, 0.25], ["Se", "4c", 0, 0.086, 0.25], ["S", "8f", 0, 0.3691, 0.0615]], "relaxed_in": "r²SCAN", "starting_structure": "a calculated one from the Open Quantum Materials Database"}, "ground_state": {"method": "r²SCAN", "program": "dft", "energy_above_hull_meV_per_atom": 102, "magnetic_order": "none"}, "notes_on_the_results": {"notes": ["A strain of about 1% moves atoms by up to 0.51 Å, and that cell ends about 12 meV per atom below the relaxed crystal. So the crystal is unstable, or only a small barrier keeps it from a lower structure, and there are no reliable elastic constants. Atoms of the site Sn move furthest, one of them roughly along a, under the strain ε₃ = +1%, ε₆ = −1.5% (x along a and y in the plane of a and b).", "A linear fit to the stresses all the same gives, in GPa, C₁₁ = 136, C₁₂ = 44.5, C₁₃ = 24.4, C₂₂ = 85.4, C₂₃ = 32.1, C₃₃ = 103, C₄₄ = −10.1, C₅₅ = 33.5, C₆₆ = −3.7 (atoms relaxed under strains of about 1%, x along a and y in the plane of a and b). By those the crystal would be mechanically unstable, but such a fit can't show that it is. These numbers may be far off, and don't count as results.", "That fit includes the lower structure's stress, so its numbers aren't this crystal's."]}, "run_times": {"this_property": ["r²SCAN relaxation in a fixed cell for the elastic constants, 6 runs (12 atoms, 288 k-points): from 22 s to 46 s (both of those: 5 steps) on 16 vCPUs, summing to 3.5 min."]}}